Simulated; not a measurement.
{"formula": "CaRuSi3", "space_group": "I4mm", "property": "Bader charges", "method": {"name": "r²SCAN, with Bader's analysis of the density", "program": "our DFT code", "known_error": "In our tests on over 100 crystals, our DFT code's and VASP's mean charges of an element differed by 0.01 e in the median, and by about 0.3 e at most, in perchlorates, where our DFT code's match a calculation with all the electrons."}, "notes": ["Sites are numbered by element in the order of the structure's list, and are given only where an element's atoms differ by 0.05 e or more.", "A Bader charge is not an oxidation state: in a salt it's usually smaller, and in an alloy it also counts how the atoms share the space.", "Our own script averages the atoms' charges, and gives any maximum of the density on a bond between two like atoms of a non-metal or metalloid to those atoms.", "Electrons between the atoms, as in an electride, count as an atom's unless the density has a maximum there."], "structure": {"cell": {"a": 4.114, "c": 10.134}, "sites": [["Ca", "2a", 0, 0, 0], ["Ru", "2a", 0, 0, 0.3487], ["Si", "2a", 0, 0, 0.5845], ["Si", "4b", 0, 0.5, 0.2369]], "relaxed_in": "r²SCAN", "starting_structure": "a calculated one from the Alexandria database"}, "values": {"mean_charges_e": {"Ca": 1.38, "Ru": -1.54, "Si": 0.05}, "charges_of_unlike_sites_e": {"Si1": -0.48, "Si2": 0.32}, "mean_basin_volumes_Å3": {"Ca": 12.9, "Ru": 22.9, "Si": 16.7}}, "ground_state": {"method": "r²SCAN", "program": "our DFT code", "energy_above_hull_meV_per_atom": 92, "magnetic_order": "none"}, "run_times": {"this_property": ["Our DFT code, r²SCAN single point with Bader charges (5 atoms, 1,125 k-points): 13 s on 4 vCPUs (AMD EPYC)."]}}